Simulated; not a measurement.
{"formula": "Tl3RuCl7", "space_group": "Cm", "property": "refractive index and optical absorption", "method": {"name": "r²SCAN+rVV10 by independent particles, moved to HSE06's gap, without excitons, local fields, phonons or spin–orbit coupling", "program": "dft", "known_error": "We have no test on magnets, and in our tests on 54 other crystals with direct gaps over 1.2 eV, it missed the refractive index measured below the gap by 3% on average."}, "notes": ["Spin–orbit coupling, which is left out, may change the gap and this spectrum.", "The onsets share the error of HSE06's gap. In our one test on a magnet of a 4d or 5d metal HSE06's gap was about 2 eV wider than the measured one, and in 44 magnetic insulators of 3d metals it missed by 0.7 eV on average.", "The remaining notes are on the crystal's structure and ground state.", "Without a U, the gap in r²SCAN+rVV10 of a compound with moments on an open d shell can be several times too narrow.", "The magnetic orders were compared without spin–orbit coupling, which is strong on Ru, and can change which is lowest.", "r²SCAN+rVV10 can choose the wrong magnetic order, or give one to a crystal that really has none."], "caution": "Some of these results are doubtful; see the notes after them.", "values": {"refractive_index_at_long_wavelengths": 2.4, "electronic_permittivity": 5.77, "refractive_index_at_589_nm": 2.74, "refractive_index_at_589_nm_by_polarisation": {"at 4° from c": 3.38, "nearly perpendicular to the bc plane": 2.19, "along b": 2.66}, "birefringence_at_long_wavelengths": 0.301, "birefringence_at_589_nm": 1.195, "abbe_number": null, "onset_of_direct_absorption_at_1_per_μm_eV": 1.54, "onset_above_band_gap_eV": 0.08, "onset_of_direct_absorption_at_10_per_μm_eV": 1.58, "direct_absorption_at_589_nm_per_μm": 28, "efficiency_of_an_ideal_solar_cell_0.5_μm_thick_by_direct_absorption_percent": 26.6}, "structure": {"cell": {"a": 9.368, "b": 9.817, "c": 7.185, "beta": 112.12}, "sites": [["Tl", "2a", 0, 0, 0], ["Tl", "4b", 0.0262, 0.2529, 0.4333], ["Ru", "2a", 0.5171, 0, 0.9225], ["Cl", "2a", 0.3754, 0, 0.1259], ["Cl", "2a", 0.6565, 0, 0.7148], ["Cl", "2a", 0.9762, 0, 0.6024], ["Cl", "4b", 0.1823, 0.3283, 0.1157], ["Cl", "4b", 0.3613, 0.1735, 0.7239]], "relaxed_in": "r²SCAN+rVV10", "starting_structure": "a calculated one from the Alexandria database"}, "ground_state": {"method": "r²SCAN+rVV10", "program": "dft", "energy_above_hull_meV_per_atom": 80, "magnetic_order": "antiferromagnetic"}, "notes_on_the_results": {"notes": ["Every transition is moved up by 1.13 eV, which makes the least direct gap 1.54 eV, as in HSE06. The band gap in HSE06 is 1.46 eV, and without phonons nothing is absorbed between the two.", "The transition across r²SCAN+rVV10's least direct gap is weak: its Kane energy 2|p|²/m is 0.01 eV, as a mean over polarisations. That is summed over the 2 transitions within about 0.03 eV of the lowest. No transition at that point up to 3.0 eV higher has a mean Kane energy of 1 eV. But absorption is strong just above that gap, so the transition across the least direct gap doesn't describe the edge.", "Some polarisation reaches 1 per μm at 1.54 eV, and at 1.95 eV all of them do, a spread of 0.41 eV. The first polarisation lies along b and the last at 12° from a, 90° apart. In between, the strongest absorption falls back to 0.02 per μm, at 1.86 eV.", "Up to 9 eV, the mean ε₂, smoothed by 0.1 eV, has 5 peaks, of which the lowest in energy and the most prominent are 3.3 at 1.6 eV, 7.4 at 2.1 eV, 3.8 at 5.6 eV and 6.6 at 7.2 eV.", "Light of 589 nm lies above the direct gap, so the index there is the real part of a complex one, which we haven't tested and which can change fast with the wavelength. The mean index doesn't rise from 656 nm to 486, where it is 2.93 and 1.64, so it has no Abbe number.", "The mean indices, the absorption, its onsets and the efficiency are from n and k averaged over the three principal polarisations, whose permittivities are the eigenvalues of the complex tensor. The electronic permittivity is the mean of those eigenvalues in the static limit, and so needn't be the mean index squared. At 589 nm the three polarisations have indices of 2.19, 2.66 and 3.38, and coefficients 4πk/λ of 2.2, 25 and 57 per μm. The onsets that are given for single polarisations are for linear ones, which needn't be these. Where the polarisations differ much, a real film or powder can be far from their mean, depending on its grains' size and orientation.", "Sunlight (AM1.5G) offers 30.4 mA/cm² above the band gap of 1.46 eV, of which a film 500 nm thick on a mirror, with no reflection at its front, absorbs 24.9 by direct transitions. With only the radiative loss of a perfect absorber with that gap, a film's efficiency would be 26.6%. That is as uncertain as the absorption near the edge.", "The shift exceeds the gap that it corrects, so the strength of the absorption near the edge is uncertain. Where that absorption is strong, the index is uncertain too, even at long wavelengths. In a magnet one shift for all transitions is crude, and those within an ion's own shell, which colour many such crystals, are missing. With Tl, spin–orbit coupling could lower the edge by anything from almost nothing to about 1.2 eV, and no value from this spectrum is corrected for that. If p, d or f levels of Tl form a band edge, spin–orbit coupling mixes them, which can brighten a weak or forbidden transition, though not one that parity forbids, and can shrink the spread between polarisations.", "The remaining notes are on the crystal's structure and ground state.", "The crystal's relaxation moved far from the starting structure."]}, "run_times": {"this_property": ["HSE06 single point with band energies (22 atoms, 18 k-points, bands at 7 k-points, spin-polarised): 1.9 min on 32 vCPUs (Intel Xeon).", "r²SCAN+rVV10 single point with independent-particle optics (22 atoms, 72 k-points, 223 bands, k·p interpolation between the k-points, spin-polarised): 4.1 min on 16 vCPUs (Intel Xeon).", "r²SCAN+rVV10 single point with independent-particle optics (22 atoms, 72 k-points, 1 k-point for the optics, 39 empty bands, spin-polarised): 3.5 min on 16 vCPUs (Intel Xeon).", "Together these used 3.0 vCPU-hours."]}}